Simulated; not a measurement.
{"formula": "BaCuAlP2", "space_group": "Cmme", "property": "Bader charges", "method": {"name": "r²SCAN, with Bader's analysis of the density", "program": "our DFT code", "known_error": "In our tests on over 100 crystals, our DFT code's and VASP's mean charges of an element differed by 0.01 e in the median, and by about 0.3 e at most, in perchlorates, where our DFT code's match a calculation with all the electrons."}, "notes": ["A Bader charge is not an oxidation state: in a salt it's usually smaller, and in an alloy it also counts how the atoms share the space.", "Our own script averages the atoms' charges, and gives any maximum of the density on a bond between two like atoms of a non-metal or metalloid to those atoms."], "caution": "The crystal's structure or ground state is in some doubt; see the notes after the results.", "structure": {"cell": {"a": 5.876, "b": 12.978, "c": 5.875}, "sites": [["Ba", "4g", 0, 0.25, 0.2488], ["Cu", "4c", 0, 0, 0], ["Al", "4b", 0.25, 0, 0.5], ["P", "8m", 0, 0.1091, 0.7159]], "relaxed_in": "r²SCAN", "starting_structure": "a calculated one from the Alexandria database"}, "values": {"mean_charges_e": {"Ba": 1.42, "Cu": 0.13, "Al": 2.15, "P": -1.85}, "mean_basin_volumes_Å3": {"Ba": 27.4, "Cu": 16.7, "Al": 6.1, "P": 30.9}}, "ground_state": {"method": "r²SCAN", "program": "our DFT code", "energy_above_hull_meV_per_atom": 99, "magnetic_order": "none"}, "notes_on_the_results": {"notes": ["The remaining notes are on the crystal's structure and ground state.", "The crystal lies 99 meV per atom above another structure of this formula, one from our own calculations in space group P2.", "In r²SCAN, a gap as narrow as this crystal's is often half the real one, or less."]}, "run_times": {"this_property": ["Our DFT code, r²SCAN single point with Bader charges (10 atoms, 200 k-points): 26 s on 4 vCPUs (AMD EPYC)."]}}